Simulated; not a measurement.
{"formula": "Nb6RhPd", "space_group": "Pm-3", "property": "surface energy and work function", "of": {"face": "(1 1 0)", "terminations": ["RhPd, with 2 Nb at 0.91 Å beneath it as cut", "2 Nb, with 2 Nb at 0.91 Å and 2 Nb at 1.83 Å beneath it as cut"]}, "method": {"name": "r²SCAN on a slab", "program": "dft", "known_error": "In our r²SCAN tests, work functions were 0.2 eV too low on average and up to 0.7 (37 faces of 16 crystals), and five elements' mean surface energies within 21% of measurement; compounds' are untested."}, "notes": ["The surface stress is rough: in our test on one face of a metal, it went from 0.8 to 1.9 N/m with the mesh and the thickness.", "The cut breaks 26.6 Nb–Nb (2.56 to 3.16 Å), 15.9 Nb–Pd (2.89 Å) and 15.9 Nb–Rh (2.88 Å) bonds per nm², for the two new faces together.", "The slab's two sides differ, so its energy and stress are their means, and any pair of numbers is in the order of the terminations.", "The slab is bare and stoichiometric. A learned potential (PET-OMat) chose its cut and starting positions, from which r²SCAN relaxed it, with its middle held. A reconstruction may have been missed, and no other thickness was tried."], "values": {"mean_surface_energy_J_per_m2": 2.68, "work_function_eV": [4.34, 3.78], "mean_tensile_surface_stress_averaged_over_directions_N_per_m": 2.2, "outer_atoms_move_out_from_slab_middle_A": [{"Pd": -0.19, "Rh": -0.33}, {"Nb": {"least": -0.33, "greatest": -0.22}}]}, "structure": {"cell": {"a": 5.16}, "sites": [["Nb", "6f", 0.2482, 0, 0.5], ["Rh", "1a", 0, 0, 0], ["Pd", "1b", 0.5, 0.5, 0.5]], "relaxed_in": "r²SCAN", "starting_structure": "a calculated one from the Materials Project", "slab": {"atoms": 24, "thickness_A": 10.9, "surface_cell": {"a": 5.16, "b": 7.3, "gamma": 90.0}}}, "ground_state": {"method": "r²SCAN", "program": "dft", "energy_above_hull_meV_per_atom": 14, "magnetic_order": "none"}, "notes_on_the_results": {"notes": ["Another cut of this face gives 2.71 J/m², as the mean of its two sides.", "Another cut of this face gives 2.77 J/m²."]}, "run_times": {"this_property": ["The learned potential PET-OMat, first guess at the structure, which DFT may not use (8 atoms): 7 s on 4 vCPUs (AMD EPYC).", "The learned potential PET-OMat, screening and relaxations of candidate slabs, 3 runs (at most 112 atoms): from 40 s (1 face) to 2.6 min (9 faces) on 16 vCPUs (AMD EPYC), summing to 4.3 min.", "r²SCAN relaxation in a fixed cell, 7 runs (cell with vacuum): from 28 s (24 atoms, 35 k-points, 6 steps) to 7.5 min (64 atoms, 15 k-points, 7 steps) on 16 vCPUs, summing to 13 min.", "r²SCAN single point, 9 runs: from 23 s (32 atoms, 64 k-points, cell with vacuum) to 2.0 min (64 atoms, 40 k-points, cell with vacuum) on 16 vCPUs, summing to 7.8 min.", "r²SCAN single point, 3 runs (8 atoms): from 56 s (1,573 k-points) to 2.2 min (1,408 k-points) on 4 vCPUs (Intel Xeon), summing to 4.8 min.", "Together these used 6.9 vCPU-hours.", "These runs were for 7 cuts of its faces together."]}}